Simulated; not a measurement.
{"formula": "Pb8Zr5Ti3O24", "space_group": "Pm", "property": "band gap", "method": {"name": "HSE06, without phonons or spin–orbit coupling, but for the values that name the coupling", "program": "dft", "known_error": "In our tests on 25 oxides of early transition metals to which it gave 2 to 4 eV, HSE06 missed the measured gap, mostly an edge of absorption, by 0.4 eV on average, and was usually too wide."}, "notes": ["Whether the gap is direct is left open, since the calculated cell is nearly 4 copies of a smaller one, whose bands it folds together.", "The change that spin–orbit coupling makes to the gap is from HSE06 made self-consistent with it.", "HSE06's band edges weren't searched for again with the coupling, so its gap with that may really be narrower."], "caution": "The crystal's structure or ground state is in some doubt; see the notes after the results.", "structure": {"cell": {"a": 8.186, "b": 8.097, "c": 8.428, "beta": 91}, "sites": [["Pb", "2c", 0, 0.2483, 0], ["Pb", "2c", 0.035, 0.2499, 0.53], ["Pb", "2c", 0.487, 0.251, 0.5117], ["Pb", "2c", 0.5142, 0.2606, 0.0222], ["Zr", "1a", 0.2794, 0, 0.2342], ["Zr", "1a", 0.7714, 0, 0.7322], ["Zr", "1a", 0.7816, 0, 0.2421], ["Zr", "1b", 0.7731, 0.5, 0.7322], ["Zr", "1b", 0.7842, 0.5, 0.2432], ["Ti", "1a", 0.2805, 0, 0.7485], ["Ti", "1b", 0.2737, 0.5, 0.2426], ["Ti", "1b", 0.2797, 0.5, 0.7532], ["O", "1a", 0.0356, 0, 0.2171], ["O", "1a", 0.0538, 0, 0.6993], ["O", "1a", 0.2778, 0, 0.9596], ["O", "1a", 0.3065, 0, 0.4713], ["O", "1a", 0.5244, 0, 0.7214], ["O", "1a", 0.5343, 0, 0.1887], ["O", "1a", 0.7831, 0, 0.4779], ["O", "1a", 0.8152, 0, 0.9694], ["O", "1b", 0.0485, 0.5, 0.2211], ["O", "1b", 0.0538, 0.5, 0.7019], ["O", "1b", 0.2849, 0.5, 0.9615], ["O", "1b", 0.3024, 0.5, 0.4564], ["O", "1b", 0.5241, 0.5, 0.7171], ["O", "1b", 0.533, 0.5, 0.1964], ["O", "1b", 0.7887, 0.5, 0.4784], ["O", "1b", 0.8102, 0.5, 0.9712], ["O", "2c", 0.2869, 0.2515, 0.7074], ["O", "2c", 0.302, 0.2596, 0.2118], ["O", "2c", 0.7871, 0.2508, 0.196], ["O", "2c", 0.8184, 0.2501, 0.7211]], "relaxed_in": "r²SCAN", "starting_structure": "a calculated one from the Open Quantum Materials Database"}, "values": {"band_gap_eV": 3.62, "gap_type": null, "least_direct_gap_eV": null, "band_gap_with_spin_orbit_eV": 3.35}, "ground_state": {"method": "r²SCAN", "program": "dft", "energy_above_hull_meV_per_atom": 35, "band_gap_eV": 2.95, "band_gap_with_spin_orbit_eV": 2.78, "magnetic_order": "none"}, "notes_on_the_results": {"notes": ["The remaining notes are on the crystal's structure and ground state.", "The ground state's band edges weren't searched for again with spin–orbit coupling, so its gap with that may be too wide."]}, "run_times": {"this_property": ["HSE06 single point with band energies (40 atoms, 3×3×3 k-mesh, bands at 7 k-points): 47 s on 32 vCPUs (AMD EPYC).", "HSE06 single point (40 atoms, 8 k-points): 19 s on 16 vCPUs (AMD EPYC).", "HSE06+SOC single point (40 atoms, 8 k-points): 2.9 min on 32 vCPUs (AMD EPYC).", "Together these used 2.0 vCPU-hours."]}}